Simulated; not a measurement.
{"material": "amorphous Si₅₀La₃₉Zr₁₁ oxynitride with 20% N", "nominal_atomic_percent": {"La": 14.77, "N": 12.43, "O": 49.71, "Si": 18.93, "Zr": 4.17}, "how_its_cells_were_made": "The learned potential PET-MAD-S 1.6 cooled 6 melts of about 100 atoms (starting temperature 4000 to 4300 K) at 87 to 94 K/ps, with its pressure corrected to DFT's, to 45% of their starting temperature, and then to 300 K in a few ps. VASP, in r²SCAN+rVV10 without spin, then relaxed each glass's atoms and volume at 0 K. Springs kept the hot anions from pairing. So fast a quench leaves more disorder than a real glass has, and the composition may really crystallise or unmix.", "cell": "Number 6 of 6. One cell's values scatter about the glass's.", "atoms_in_the_cell": {"La": 14, "N": 12, "O": 49, "Si": 19, "Zr": 4}, "structure": {"method": "A learned potential's quench, last relaxed in r²SCAN+rVV10 by our DFT code.", "cubic_cell_side_angstrom": 11.163, "positions_angstrom": {"La": [[7.88, 8.86, 5.47], [9.2, 6.22, 10.49], [4.05, 8.53, 7.99], [5.37, 10.69, 0.55], [10.63, 0.41, 4.38], [2.36, 6.09, 4.83], [9.61, 5.67, 6.66], [1.19, 5.67, 8.87], [8.09, 1.79, 6.94], [2.45, 2.44, 10.6], [1.69, 2.8, 6.19], [10.34, 10.36, 8.31], [4.06, 4.87, 1.35], [9.9, 2.63, 0.78]], "N": [[4.5, 1.68, 4.77], [7.47, 5.31, 8.63], [4.39, 3.14, 7.32], [4.86, 6.09, 7.83], [8.93, 4.82, 4.1], [5.67, 0.73, 7.14], [9.3, 8.15, 1.64], [0.76, 9.49, 5.26], [5.27, 8.51, 1.54], [3.19, 8.97, 3.34], [3.28, 10.55, 5.9], [7.27, 6.4, 6.09]], "O": [[2.94, 7.21, 1.22], [0.76, 0.61, 6.44], [0.71, 1.09, 0.33], [6.58, 2.64, 8.9], [10.33, 6.54, 8.66], [1.89, 1.72, 4.02], [9.69, 2.52, 5.44], [7.82, 5.7, 1.31], [8.91, 10.09, 3.61], [0.18, 3.6, 10.15], [6.66, 8.02, 7.99], [0.61, 6.64, 0.04], [3.62, 0.3, 2.6], [9.82, 8.49, 6.86], [3.37, 4.42, 9.53], [2.57, 7.61, 9.45], [1.02, 10.43, 2.27], [8.58, 3.8, 10.35], [0.72, 6.91, 6.37], [0.32, 4.35, 4.87], [4.26, 6.45, 3.21], [6.02, 4.5, 2.57], [3.87, 7.9, 5.69], [6.41, 3.59, 5.47], [2.96, 9.91, 0.72], [2.53, 4.99, 7.11], [5.42, 10.07, 4.95], [10.93, 3.84, 7.61], [3.75, 4.17, 4.89], [10.31, 5.06, 1.37], [0.32, 9.69, 10.86], [8.28, 9.82, 9.2], [4.39, 1.39, 9.65], [8.94, 11.03, 6.31], [10.04, 7.51, 4.64], [6.16, 4.23, 11.07], [10.45, 2.58, 3.04], [7.43, 9.98, 1.38], [7.79, 2.83, 1.58], [5.6, 9.58, 9.72], [1.65, 9.73, 7.9], [9.9, 1.61, 8.76], [1.41, 2.08, 8.57], [3.68, 2.74, 2.14], [1.79, 4.47, 1.07], [0.71, 6.4, 2.77], [7.46, 7.19, 3.47], [7.31, 7.73, 10.56], [9.86, 11.0, 1.36]], "Si": [[7.03, 8.84, 9.4], [0.24, 10.83, 0.84], [4.84, 3.19, 5.59], [5.16, 1.89, 8.3], [4.0, 7.8, 2.34], [7.14, 4.02, 9.66], [11.08, 2.73, 8.78], [1.63, 10.38, 6.41], [3.92, 4.7, 7.99], [4.78, 0.3, 5.78], [10.14, 3.59, 4.27], [6.52, 6.31, 7.63], [2.65, 10.22, 2.31], [3.37, 1.77, 3.4], [8.93, 9.77, 2.01], [0.7, 5.6, 1.35], [7.07, 4.22, 1.35], [3.89, 9.29, 4.88], [11.05, 8.19, 5.79]], "Zr": [[9.67, 6.52, 2.92], [6.97, 5.32, 4.37], [1.84, 8.28, 11.06], [7.12, 7.76, 1.5]]}}, "density": {"method": "The volume that VASP's r²SCAN+rVV10 gave after the learned potential's quench.", "known_error": "It was 4% from the measured density (root mean square) in 45 oxide glasses and dense films.", "g_per_cm3": 4.53}, "thermal_conductivity": {"method": "Calculated by the harmonic theory of Allen and Feldman, in r²SCAN+rVV10 without spin, by our plane-wave PAW DFT code. That relaxed the cell's atoms again at its volume, to 0.003 eV/Å, and found its force constants by perturbation theory, at 500 eV and Γ. They were interpolated to 4×4×4 wavevectors, with the long-ranged forces of the Born charges. A mode's diffusivity sums its couplings to the others by the heat flux, and we gave that sum's delta function a Gaussian's standard deviation of 1.3 meV, which is four spacings of the lower half of the modes. The modes have Bose–Einstein statistics, and the structure is frozen at every temperature. Anharmonicity, the long free paths of sound waves, any electrons' heat and a film's interfaces are left out.", "known_error": "It usually reads low, and it failed its check on films. For about 55 bulk oxide glasses at room temperature, it gave a median 0.8 of the measured value, and 0.65 to 1.1 for eight in ten. About a quarter of those were measured as diffusivities, which we multiplied by our own heat capacities. For 19 oxide and nitride films the median was 0.8 too, but that range was 0.5 to 1.6, and it predicted the changes between one laboratory's films no better than assuming none. In–Zn and In–Ga–Zn oxides read 0.45 to 0.75, and no oxide of Hf or Zr could be checked. Other temperatures are nearly unchecked, and the cold values can be much lower still, as Si₃N₄'s was at 100 K.", "at_300_k_w_per_m_k": 0.606, "along_x_y_and_z_at_300_k_w_per_m_k": [0.603, 0.597, 0.618], "by_temperature_w_per_m_k": {"100 K": 0.324, "150 K": 0.434, "200 K": 0.51, "250 K": 0.565, "300 K": 0.606, "400 K": 0.661, "500 K": 0.694, "600 K": 0.716}}, "dielectric_response": {"method": "Perturbation theory in r²SCAN+rVV10 by our DFT code, on a shifted 2×2×2 mesh, with the ions' part from the harmonic modes at Γ. One soft mode can dominate that part in a cell.", "known_error": "These weren't themselves checked against measurements. In 356 oxide cells both constants were a median 2% above those of a method in VASP, whose static constant erred by about 25% against measured oxides. That one was 1.6 to 1.8 times too high for five of nine films with much La or Zr, and only 0.4 to 0.6 of the four highest measured constants, those of Nb₂O₅, SrTa₂O₆, LaLuO₃ and a bismuth borate.", "electronic_dielectric_constant": 3.61, "static_dielectric_constant": 12.9, "mean_born_charges_e": {"La": 4.06, "N": -2.47, "O": -2.16, "Si": 3.21, "Zr": 4.44}}, "run_times": ["r²SCAN+rVV10 relaxation, perturbation theory with a field and Allen–Feldman sums in our DFT code (98 atoms): 530 s on 16 vCPUs (AMD EPYC)."]}